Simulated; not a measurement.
{"formula": "MgIrO4", "space_group": "P2_1/c", "property": "band gap", "method": {"name": "HSE06, without phonons or spin–orbit coupling", "program": "dft", "known_error": "In our one test on a magnet of a 4d or 5d metal HSE06's gap was about 2 eV wider than the measured one, and in 44 magnetic insulators of 3d metals it missed by 0.7 eV on average."}, "notes": ["Whether the gap is direct is judged in the zone of the magnetic cell, which is twice as large as the crystal's primitive cell and folds its bands.", "HSE06 with spin–orbit coupling isn't set up here for magnets.", "Spin–orbit coupling, which is left out, may change this gap.", "An atomic sphere holds only a third to three quarters of a 4d or 5d ion's spin.", "The remaining notes are on the crystal's structure and ground state.", "Without a U, r²SCAN can turn an insulating oxide or halide with moments into a metal.", "The magnetic orders were compared without spin–orbit coupling, which is strong on Ir, and can change which is lowest.", "r²SCAN can give a metal moments that are too large, or that the real one lacks, and can choose the wrong order."], "caution": "Some of these results are doubtful; see the notes after them.", "structure": {"cell": {"a": 5.598, "b": 4.62, "c": 5.443, "beta": 112.76}, "sites": [["Mg", "2a", 0, 0, 0], ["Ir", "2d", 0.5, 0, 0.5], ["O", "4e", 0.1793, 0.1867, 0.3731], ["O", "4e", 0.3561, 0.7096, 0.664]], "relaxed_in": "r²SCAN", "starting_structure": "a calculated one from the Open Quantum Materials Database"}, "values": {"band_gap_eV": 0.85, "gap_type": "direct", "least_direct_gap_eV": 0.85, "band_gap_with_spin_orbit_eV": null, "sizes_of_the_largest_moments_within_atomic_spheres_μB": {"Ir": 0.99, "O": 0.38}}, "ground_state": {"method": "r²SCAN", "program": "dft", "energy_above_hull_meV_per_atom": 53, "band_gap_eV": 0.0, "band_gap_with_spin_orbit_eV": 0.0, "magnetic_order": "antiferromagnetic"}, "notes_on_the_results": {"notes": ["HSE06 can hold up moments and open a false gap in a compound of a 4d or 5d metal that is really a metal, as many ruthenates and molybdates are.", "The structure was relaxed as a metal's, since r²SCAN leaves it no gap.", "The remaining notes are on the crystal's structure and ground state.", "Spin–orbit coupling takes the ground state's density of states at the Fermi level from 0.10 to 0.13 per eV per atom."]}, "run_times": {"this_property": ["HSE06 single point with band energies, 6 runs (24 atoms, 64 k-points, spin-polarised): from 93 s (bands at 6 k-points) to 2.4 min (bands at 10 k-points) on 16 vCPUs, summing to 11 min.", "PBEsol+U single point, 5 runs (24 atoms, 12 k-points, spin-polarised): 6 to 12 s each on 4 vCPUs (AMD EPYC), summing to 49 s.", "PBEsol+U search for the lowest filling of the orbitals (24 atoms, 12 k-points, spin-polarised, light settings): 70 s on 4 vCPUs (AMD EPYC).", "HSE06 single point with band energies (24 atoms, 64 k-points, bands at 8 k-points, spin-polarised): 12 min on 16 vCPUs (AMD EPYC).", "Together these used 6.4 vCPU-hours."]}}